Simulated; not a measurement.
{"formula": "C20H20CuN10O8", "space_group": "P-1", "property": "band gap", "method": {"name": "HSE06, without phonons or spin–orbit coupling", "program": "dft", "known_error": "In our tests on nine magnetic oxides of copper, HSE06's gap was always wider than the measured one, by 1.4 eV on average."}, "notes": ["Excitations within a partly filled d shell can absorb light far below this gap.", "Coordinates of k are in the reciprocal axes of the conventional cell.", "The remaining notes are on the crystal's structure and ground state.", "r²SCAN+rVV10 can choose the wrong magnetic order, or give one to a crystal that really has none."], "caution": "The crystal's structure or ground state is in some doubt; see the notes after the results.", "values": {"band_gap_eV": 3.29, "gap_type": "direct", "valence_top_at": "zone-boundary point k = (0.5, 0.5, −0.5)", "conduction_bottom_at": "zone-boundary point k = (0.5, 0.5, −0.5)", "least_direct_gap_eV": 3.29, "sizes_of_the_largest_moments_within_atomic_spheres_μB": {"Cu": 0.76}}, "structure": {"cell": {"a": 8.001, "b": 8.227, "c": 9.265, "alpha": 106.93, "beta": 99.66, "gamma": 96.15}, "sites": [["Cu", "1a", 0, 0, 0], ["C", "2i", 0.1038, 0.3571, 0.2182], ["C", "2i", 0.1314, 0.2792, 0.6758], ["C", "2i", 0.1939, 0.4026, 0.8204], ["C", "2i", 0.214, 0.9373, 0.7463], ["C", "2i", 0.2295, 0.2576, 0.5627], ["C", "2i", 0.2396, 0.4883, 0.2791], ["C", "2i", 0.324, 0.26, 0.1356], ["C", "2i", 0.354, 0.5034, 0.8514], ["C", "2i", 0.3906, 0.3565, 0.5947], ["C", "2i", 0.4528, 0.4788, 0.7392], ["O", "2i", 0.0234, 0.8233, 0.3594], ["O", "2i", 0.1726, 0.8099, 0.1237], ["O", "2i", 0.3712, 0.9342, 0.331], ["O", "2i", 0.4336, 0.8918, 0.1053], ["N", "2i", 0.1437, 0.9655, 0.8484], ["N", "2i", 0.1577, 0.2156, 0.1293], ["N", "2i", 0.2866, 0.8959, 0.628], ["N", "2i", 0.3279, 0.8789, 0.1863], ["N", "2i", 0.3786, 0.4252, 0.2265], ["H", "2i", 0.0277, 0.6449, 0.77], ["H", "2i", 0.0735, 0.8131, 0.2661], ["H", "2i", 0.1172, 0.4198, 0.9082], ["H", "2i", 0.1802, 0.1606, 0.4513], ["H", "2i", 0.204, 0.8745, 0.5242], ["H", "2i", 0.2506, 0.6189, 0.3522], ["H", "2i", 0.4058, 0.1791, 0.0778], ["H", "2i", 0.4081, 0.9623, 0.6406], ["H", "2i", 0.4022, 0.6002, 0.9629], ["H", "2i", 0.4677, 0.3376, 0.5072]], "relaxed_in": "r²SCAN+rVV10", "starting_structure": "a measured one from the Crystallography Open Database"}, "ground_state": {"method": "r²SCAN+rVV10", "program": "dft", "energy_above_hull_meV_per_atom": 353, "band_gap_eV": 1.58, "magnetic_order": "ferromagnetic", "kind_of_order_is_decided_in_this_method": false}, "notes_on_the_results": {"notes": ["Both edges belong to the minority spin.", "The conduction bands are as low at the zone-boundary point k = (0, 0, 0.5), to within 0.01 eV.", "The remaining notes are on the crystal's structure and ground state.", "Its volume ends 8% smaller than in the measured structure from which it began. The calculation leaves out thermal and zero-point expansion.", "The magnetic order is undecided, since the lowest states are too close to rank with confidence. The spins lie 8.0 Å or more apart and hardly couple, so they would be paramagnetic at all but the lowest temperatures."]}, "run_times": {"this_property": ["HSE06 single point with band energies (59 atoms, 18 k-points, bands at 6 k-points, spin-polarised): 61 s on 32 vCPUs (Intel Xeon)."]}}